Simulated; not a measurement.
{"formula": "RbKCeBr6", "space_group": "P-31c", "property": "band gap", "method": {"name": "HSE06, without phonons or spin–orbit coupling, but for the values that name the coupling", "program": "dft", "known_error": "In our three tests on gaps that end in an empty f level, HSE06 without spin–orbit coupling lay 0 to 1.1 eV above the measured optical gap."}, "notes": ["HSE06's band edges were sought on its k-mesh, at points where the ground state's bands lie at or near their edges, and where its own levels pointed to a narrower gap. So a place that symmetry doesn't fix is usually taken from those bands, and is only rough.", "Coordinates of k are in the reciprocal axes of the conventional cell.", "The remaining notes are on the crystal's structure and ground state.", "r²SCAN leaves the 4f electron of trivalent Ce at the Fermi level, which can make an insulator a metal. A partly filled 4f shell has several states in r²SCAN, and a calculation can end in one that is up to 0.1 eV per atom above the lowest."], "caution": "The crystal's structure or ground state is in some doubt; see the notes after the results.", "structure": {"cell": {"a": 8.041, "c": 12.926}, "sites": [["Rb", "2b", 0, 0, 0], ["K", "2c", "1/3", "2/3", 0.25], ["Ce", "2d", "2/3", "1/3", 0.25], ["Br", "12i", 0.0443, 0.3888, 0.6262]], "relaxed_in": "r²SCAN+rVV10", "starting_structure": "a calculated one from the Alexandria database"}, "values": {"band_gap_eV": 2.62, "gap_type": "indirect", "valence_top_at": "near k = (0.67, −0.33, 0.33)", "conduction_bottom_at": "Γ", "least_direct_gap_eV": 2.66, "least_direct_gap_at": "near k = (0.67, −0.33, 0.33)", "band_gap_with_spin_orbit_eV": 2.53}, "ground_state": {"method": "r²SCAN+rVV10", "program": "dft", "energy_above_hull_meV_per_atom": 48, "band_gap_eV": 1.45, "magnetic_order": "none"}, "notes_on_the_results": {"notes": ["The gap with spin–orbit coupling is HSE06's, less the 0.09 eV that the coupling takes from the gap in r²SCAN on this structure.", "The remaining notes are on the crystal's structure and ground state.", "Its Ce comes out tetravalent, with no moment, which is doubtful in a compound without N, O, F or Cl: in our tests Ce was trivalent in all 30 such compounds that had a gap and a measured structure, though most of their formulas ask for that. So the real crystal, if it exists, may have moments on Ce, and then a narrower gap or none, whatever the method's usual error."]}, "run_times": {"this_property": ["HSE06 single point with band energies (18 atoms, 24 k-points, bands at 1 k-point): 68 s on 32 vCPUs (AMD EPYC).", "r²SCAN single point, 2 runs (18 atoms): 17 s (18 k-points) and 33 s (75 k-points) on 4 vCPUs (Intel Xeon).", "r²SCAN single point with band energies, 2 runs (18 atoms, 18 k-points): 6 s (bands at 34 k-points) and 7 s (bands at 28 k-points) on 16 vCPUs (AMD EPYC).", "r²SCAN+SOC single point with band energies (18 atoms, 18 k-points, with a search for the band edges over many further k-points): 8 s on 16 vCPUs (AMD EPYC).", "Together these used 45 vCPU-minutes.", "Of these, the runs added for a study of the band edges with spin–orbit coupling (methods run: r²SCAN, r²SCAN+SOC) used 8.9 vCPU-minutes.", "A calculation may also rest on runs that weren't added for it."]}}